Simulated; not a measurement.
{"formula": "Co2Ni3Pt3", "space_group": "Pmmm", "property": "plasma frequency and Fermi velocity", "method": {"name": "r²SCAN", "program": "The DFT code and BoltzTraP2 26.3.1", "known_error": "In our tests on 28 metals, its plasma frequencies missed the measured ones by 13% in the median and were mostly too high, most of all in the magnets Fe and FeSn, at 1.7 and 2.6 times the measured."}, "notes": ["BoltzTraP2 interpolated the bands from 2268 irreducible k-points. The sums over the Fermi surface are at 300 K, without spin–orbit coupling. The plasma frequency is Drude's, unscreened. All electrons are taken to have one mean free path λ, which isn't calculated. Correlations that make electrons heavier are left out.", "These are the figures of the magnetic order that is given, and can change much with that order.", "The remaining notes are on the crystal's structure and ground state.", "r²SCAN puts the magnetic metals Cr, Fe and Co too low in energy beside many of their compounds, so one that has been made can seem unstable, most of all where that element is among its competing phases.", "r²SCAN can give a metal moments that are too large, or that the real one lacks, and can choose the wrong order."], "values": {"plasma_frequency_eV": 5.8, "rms_fermi_velocity_1e5_m_per_s": 4.44, "resistivity_times_mean_free_path_1e-16_ohm_m2": 8.27, "lowest_plasma_frequency_eV": 5.74, "highest_plasma_frequency_eV": 5.87, "resistivity_times_mean_free_path_along_best_axis_1e-16_ohm_m2": 7.96, "resistivity_times_mean_free_path_along_worst_axis_1e-16_ohm_m2": 8.83, "spin_polarisation_of_current_percent": 40}, "structure": {"cell": {"a": 3.62, "b": 3.742, "c": 7.49}, "sites": [["Co", "2q", 0, 0, 0.2408], ["Ni", "1b", 0.5, 0, 0], ["Ni", "1e", 0, 0.5, 0], ["Ni", "1g", 0, 0.5, 0.5], ["Pt", "1d", 0.5, 0, 0.5], ["Pt", "2t", 0.5, 0.5, 0.2399]], "relaxed_in": "r²SCAN", "starting_structure": "a calculated one from the Alexandria database"}, "ground_state": {"method": "r²SCAN", "program": "dft", "energy_above_hull_meV_per_atom": 16, "magnetic_order": "ferromagnetic"}, "notes_on_the_results": {"notes": ["The plasma frequency is 5.87 eV along c, 5.79 along b and 5.74 along a, with a root mean square of 5.80.", "The resistivity times λ is 7.96 × 10⁻¹⁶ Ω m² along c, 8.08 along b and 8.83 along a, with a harmonic mean of 8.27.", "The mean plasma frequency is 4.85 eV for the majority spin and 3.19 eV for the minority spin, which add in squares. In these sums the two spins have 0.14 and 0.68 states per eV and atom, with root-mean-square velocities of 8.96 and 2.68 × 10⁵ m/s. With one relaxation time, the current's spin polarisation is 40%, in favour of the majority spin.", "The remaining notes are on the crystal's structure and ground state.", "Another structure of this formula, one from Alexandria in space group Immm, lies 5 meV per atom below the crystal."]}, "run_times": {"this_property": ["r²SCAN single point with band energies, 12 runs (8 atoms, 900 k-points, spin-polarised): from 17 s (bands at 454 k-points) to 33 s (bands at 343 k-points) on 16 vCPUs (AMD EPYC), summing to 5.2 min.", "BoltzTraP2, band interpolation and Boltzmann transport, 4 runs (8 atoms, 17 bands): from 34 s (343 irreducible k-points) to 60 s (2,268 irreducible k-points) on 4 vCPUs (Intel Xeon), summing to 3.0 min.", "Together these used 94 vCPU-minutes."]}}